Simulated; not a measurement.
{"formula": "Y2MgInC", "space_group": "P4/mmm", "property": "relaxed structure and formation energy", "method": {"name": "r²SCAN", "program": "dft", "known_error": "On alloys and other crystals with few anions or none in our tests, it missed measured formation enthalpies by 0.05 eV per atom and volumes by 1.5% on average. Its competing phases and elements may have used any of our builds. Put on one zero, their energies agreed within 0.13 meV per atom in nine of ten, but about one magnetic run in fifty ended in another state."}, "notes": ["A learned potential took the relaxation's first steps, and DFT finished it. No distortion of lower symmetry was looked for, except any that an order of spins or orbitals brings, so the crystal may be unstable against one.", "The hull is built from a list of measured and predicted phases of these elements, in the same method. Most of those were relaxed by a learned potential and then loosely by DFT, which in a few left the potential's cell as it was.", "In our tests the cohesive energies of 22 transition metals missed by 0.4 eV per atom on average, and a compound carries its elements' errors in proportion.", "The states at the Fermi level are averaged over about 0.1 eV.", "Our list of phases has no other structure of this formula, so none was compared."], "structure": {"cell": {"a": 4.952, "c": 4.425}, "sites": [["Y", "2e", 0, 0.5, 0.5], ["Mg", "1a", 0, 0, 0], ["In", "1c", 0.5, 0.5, 0], ["C", "1b", 0, 0, 0.5]], "relaxed_in": "r²SCAN", "before_relaxation": {"source": "a calculated one from the Alexandria database", "space_group": "P4/mmm", "cell": {"a": 4.959, "c": 4.458}, "sites": [["Y", "2e", 0, 0.5, 0.5], ["Mg", "1a", 0, 0, 0], ["In", "1c", 0.5, 0.5, 0], ["C", "1b", 0, 0, 0.5]]}}, "values": {"formation_energy_eV_per_atom": -0.456, "energy_above_hull_meV_per_atom": 71, "cohesive_energy_eV_per_atom": 4.45, "band_gap_eV": 0.0, "states_at_fermi_level_per_eV_per_atom": 0.6, "unenhanced_sommerfeld_coefficient_mJ_per_K2_per_mol_of_atoms": 1.4, "density_g_per_cm3": 5.03, "volume_Å3_per_atom": 21.7, "magnetic_order": "none", "dimensions_of_bonding": 3, "is_polar": false, "nearest_neighbours_Å": {"Mg–C": 2.21, "Y–C": 2.48, "Y–In": 3.32}, "neighbours": {"Y": "2 C at 2.48 Å (180° apart), 4 Mg at 3.32 Å, 4 In at 3.32 Å and 4 Y at 3.50 Å", "Mg": "2 C at 2.21 Å (180° apart), 8 Y at 3.32 Å and 4 In at 3.50 Å", "In": "8 Y at 3.32 Å and 4 Mg at 3.50 Å [cuboctahedron]", "C": "2 Mg at 2.21 Å (180° apart) and 4 Y at 2.48 Å [CMg₂Y₄ octahedron]"}, "lowest_mixture_of_other_formulas": [{"formula": "YMgIn", "space_group": "P-62m", "share_of_atoms": 0.42, "formation_energy_eV_per_atom": -0.524, "structure_is_from": "the Materials Project"}, {"formula": "Y3InC", "space_group": "Pm-3m", "share_of_atoms": 0.3, "formation_energy_eV_per_atom": -0.691, "structure_is_from": "the Materials Project"}, {"formula": "Y4C7", "space_group": "P2_1/c", "share_of_atoms": 0.22, "formation_energy_eV_per_atom": -0.451, "structure_is_from": "the Materials Project"}, {"formula": "Mg", "share_of_atoms": 0.06}], "energy_above_that_mixture_meV_per_atom": 71}, "notes_on_the_results": {"notes": ["The formation energy is relative to hcp Y (ferromagnetic in r²SCAN, unlike the real metal; the moments lower that metal by about 40 meV per Y atom), hcp Mg, tetragonal In and graphite.", "No lower state came from starting with parallel or opposed spins."]}, "run_times": {"relaxation_and_ground_state": ["The learned potential PET-MAD, first guess at the structure, which DFT may not use (5 atoms): 16 s on 4 vCPUs (AMD EPYC).", "r²SCAN single point, 10 runs: from 7 s (5 atoms, 288 k-points, light settings) to 21 s (10 atoms, 144 k-points, spin-polarised, light settings) on 4 vCPUs (AMD EPYC), summing to 2.1 min.", "r²SCAN relaxation, 2 runs (5 atoms): 11 s (360 k-points, 4 steps) and 17 s (784 k-points, 5 steps) on 4 vCPUs (AMD EPYC).", "r²SCAN single point with band energies (5 atoms, 384 k-points, bands at 207 k-points): 12 s on 4 vCPUs (AMD EPYC).", "Together these used 12 vCPU-minutes."]}}